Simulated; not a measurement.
{"fragment": "Ir(Me-amd)(CO)", "formula": "IrC5H9N2O", "abbreviations": {"Me-amd": "N,N'-dimethylacetamidinate, C4H9N2"}, "face": "Ir(111)", "about": "Part of a network of reactions for the thermal atomic layer deposition of Ir on itself. The slab was cut from the crystal at rev-vdW-DF2's lattice (a = 3.859 Å), and is 11.1 Å thick, with its lowest 67% of atoms held. In rev-vdW-DF2's tests of this slab with Cl, CO and an adatom, a finer k-mesh than the energies' moved an energy of adsorption by up to 0.02 eV (1.0%), a wider cell (where the site was the same) by 0.05 eV (2.3%), and more held layers by 0.06 eV (2.9%), where the percentages are of those energies' mean size.", "method": "Plane-wave PAW DFT. rev-vdW-DF2 made the structures and vibrations, from starts that learned potentials proposed, and r²SCAN+rVV10, optB88-vdW and RPBE are single points on those structures. optB88-vdW is close kin to rev-vdW-DF2, so their agreement shows little, and RPBE has no dispersion, so it binds large fragments too weakly. A star marks what is adsorbed. Each fragment is alone in its cell on a clean face, where a film that grows is crowded and rough. Energies are electronic, with no zero-point energy unless they say so. The slab is Ir96, with its lowest 64 atoms held, in a cell of 1.03 nm² by 30 Å, with a dipole correction. Its k-mesh is 2×2 shifted for structures and 3×3 shifted for energies, which are extrapolated from a Gaussian smearing of 0.2 eV. Each energy had a search for lower electronic states. rev-vdW-DF2's also tested for a magnet, and the other methods have spin only where it found one. Free molecules and solids were relaxed in rev-vdW-DF2 too, in cells and meshes of their own, and each method has one cutoff for them and the slab. Atoms count as bonded within 1.22 times the sum of their covalent radii plus 0.1 Å, and hollows of different stacking aren't told apart. Wavenumbers are with the slab held still, so by the reduced mass the stretch of a bond to one of its atoms is too low, by up to about half where that atom is much the lighter.", "search": "The learned potential PET-MAD relaxed 112 starts, which were made by docking it at random sites. It then tried 96 changes to the lowest. Another learned potential relaxed 144 more starts. DFT relaxed 5 of the proposed structures.", "known_errors": ["Against 9 binding energies of H, O and small molecules on Ru, Rh and Ir, derived from measurements, the mean absolute error was 0.33 eV (29% of the mean size) in rev-vdW-DF2, 0.49 (43%) in r²SCAN+rVV10, 0.33 (29%) in optB88-vdW and 0.29 (25%) in RPBE. In rev-vdW-DF2, all of them were too strong. RPBE's error is mostly that of NH₃ and two alkanes, which it binds too weakly or not at all. In rev-vdW-DF2, 7 differences between them of over 0.2 eV (0.61 on average) were 25% off, and 100% had the right sign. So rev-vdW-DF2 missed our pass mark (0.2 eV and 25%, with differences under 50% off and 85% right in sign). Trends between faces are barely tested. No measured case had a halogen, a precursor or a large ligand, or was on Mo or a compound.", "In all 26 whole reactions that were checked against tabulated enthalpies (of metal halides, carbonyls and RuO₄), all four methods put the way from the gaseous precursor to the film too far uphill, by a mean 1.6 to 1.9 eV a molecule (47% to 57% of the mean size). Their spread doesn't show this error, and how it's shared among the steps is unknown.", "A random 75 early fragments were searched again, about three times as hard and from another seed. In rev-vdW-DF2 that found a state over 0.1 eV lower (3% of a mean formation energy) in 6 of them, by at most 0.8 eV. The larger ones among them had had about 50 to 65 starts on PET-MAD, where later ones have 112."], "formation_energy_eV": {"reaction": "Ir(solid) + 5 CH4(g) + 2 NH3(g) + H2O(g) → Ir(Me-amd)(CO)* + 9.5 H2(g)", "rev-vdW-DF2": 4.77, "r²SCAN+rVV10": 5.22, "optB88-vdW": 4.52, "RPBE": 7.42, "range": "2.90 eV, 53% of their mean size (0.70 eV without RPBE)", "signs": "agree"}, "in_rev-vdW-DF2": {"bonded": "Ir to 3 Ir; N to 1 Ir (×2); C to 1 Ir", "bonds_to_the_slab_Å": {"Ir1–Ir(s)": [2.48, 2.51, 2.71], "N6–Ir(s)": [2.08], "N12–Ir(s)": [2.21], "C17–Ir(s)": [2.02]}, "own_bonds_Å": {"C2–N6": 1.47, "N6–C7": 1.31, "C7–C8": 1.51, "Ir1–N12": 2.14, "C7–N12": 1.42, "N12–C13": 1.49, "Ir1–C17": 2.0, "C17–O18": 1.19}, "bader_charge_e": -0.29, "bader_charges_e": {"Ir1": 0.24, "C2": 0.3, "N6": -1.06, "C7": 0.93, "C8": 0.02, "N12": -0.97, "C13": 0.29, "C17": 0.76, "O18": -1.09}, "work_function_eV": {"clean": 5.75, "with_it": 4.21}, "d_band_centre_of_the_bonded_atoms_when_clean_eV": -2.13, "largest_move_of_a_slab_atom_Å": 0.29, "wavenumbers_cm-1": "52 64 81 96 99 126 150 163 175 193 212 222 242 274 289 376 393 415 452 456 463 526 551 616 787 940 990 1001 1069 1073 1088 1096 1121 1234 1351 1375 1388 1400 1410 1417 1426 1438 1459 1527 1762 2920 2921 2946 2988 2991 3003 3014 3026 3058", "poses_and_their_eV_above_it_on_the_structures_mesh": [["Ir to 3 Ir; N to 1 Ir (×2); C to 1 Ir", 0.0], ["Ir to 3 Ir; N to 1 Ir (×2)", 0.07], ["Ir to 3 Ir; N to 1 Ir (×2)", 0.09], ["Ir to 3 Ir; N to 1 Ir; C to 1 Ir", 0.12], ["Ir to 3 Ir; C to 1 Ir", 0.26]], "structure_Å": "Ir1 0.00 0.00 1.99; C2 -3.72 2.73 2.96; H3 -3.55 3.28 3.90; H4 -4.43 3.31 2.36; H5 -4.17 1.75 3.17; N6 -2.47 2.57 2.20; C7 -1.39 2.28 2.88; C8 -1.45 2.09 4.37; H9 -1.46 3.05 4.91; H10 -0.59 1.51 4.73; H11 -2.35 1.54 4.65; N12 -0.12 2.12 2.25; C13 1.00 2.72 3.02; H14 1.93 2.48 2.50; H15 1.06 2.34 4.05; H16 0.88 3.82 3.04; C17 0.09 -1.97 2.31; O18 0.17 -2.68 3.26; Ir(s) 1.52 0.25 0.01; Ir(s) 0.06 -2.11 0.29; Ir(s) -1.41 0.21 -0.03; Ir(s) -2.67 2.62 0.13; Ir(s) 0.06 2.61 0.11"}, "run_times": ["a search for a fragment's poses with the learned potential PET-MAD (114 atoms): 949 s on 16 vCPUs (AMD EPYC).", "relaxations with a learned potential, and not DFT (114 atoms): 23 s on one shared H100.", "rev-vdW-DF2 relaxation of a slab, 6 runs (96 to 114 atoms): 58 to 476 s each on 16 vCPUs (AMD EPYC).", "rev-vdW-DF2 single point on a slab, with a search for lower electronic states, 4 runs (96 to 114 atoms): 37 to 843 s each on 16 vCPUs (AMD EPYC, Intel Xeon).", "r²SCAN+rVV10 single point on a slab, with a search for lower electronic states, 2 runs (96 to 114 atoms): 276 to 285 s each on 16 vCPUs (AMD EPYC).", "optB88-vdW single point on a slab, with a search for lower electronic states, 2 runs (96 to 114 atoms): 70 to 202 s each on 16 vCPUs (AMD EPYC).", "RPBE single point on a slab, with a search for lower electronic states, 2 runs (96 to 114 atoms): 52 to 203 s each on 16 vCPUs (AMD EPYC, Intel Xeon).", "rev-vdW-DF2 force constants of an adsorbate by finite differences in the DFT code, 3 runs (114 atoms): 1,028 to 4,306 s each on 16 vCPUs (AMD EPYC, Intel Xeon)."]}